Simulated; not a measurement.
{"formula": "Cs2RbPu3F12", "space_group": "R-3m", "property": "magnetic ordering temperature, exchange couplings and magnons", "method": {"name": "r²SCAN+U (U = 1 eV on Pu) fit to collinear orders' energies, with a classical Monte Carlo", "program": "The DFT code and UppASD 6.0.2", "known_error": "Our tests had too few crystals with such spins to give its error."}, "notes": ["These values belong to the calculated collinear order, which may well not be the real one, and another order would have others.", "The couplings are from the energies of collinear orders, with the relaxed crystal held. 14 runs were made, in cells of up to 36 atoms. The k-meshes have 12 to 27 points. The order's distortion, which is averaged out of the structure, is left out of these runs too. It lowers the calculated order, so the model can understate that order's stability and its ordering temperature.", "The Curie–Weiss temperature is much rougher than an ordering temperature, and can have the wrong sign where couplings compete.", "With the same couplings, quantum spins S would have mean-field and Curie–Weiss temperatures (S + 1)/S times as large as these classical ones.", "With a U the couplings and magnons may still be too strong. Classical spins order too low, which can hide that in the temperature.", "The remaining notes are on the crystal's structure and ground state.", "With spin–orbit coupling a gap in r²SCAN+U is usually too narrow, so it needn't be nearer the real one than the gap without.", "r²SCAN+U can choose the wrong magnetic order, or give one to a crystal that really has none."], "caution": "Some of these results are doubtful; see the notes after them.", "values": {"curie_temperature_K": null}, "structure": {"cell": {"a": 8.783, "c": 19.524}, "sites": [["Cs", "6c", 0, 0, 0.3738], ["Rb", "3a", 0, 0, 0], ["Pu", "9d", 0.5, 0, 0.5], ["F", "18h", 0.1218, 0.8782, 0.1416], ["F", "18h", 0.144, 0.856, 0.7212]], "relaxed_in": "r²SCAN+U (U = 1 eV on Pu)", "starting_structure": "a calculated one from the Alexandria database"}, "ground_state": {"method": "r²SCAN+U", "program": "dft", "energy_above_hull_meV_per_atom": 134, "magnetic_order": "ferromagnetic", "kind_of_order_is_decided_in_this_method": false}, "notes_on_the_results": {"notes": ["Because of the f moments of Pu, none of the figures below is given as a value.", "They are fitted to E = −Σ J e·e over pairs of unit vectors, so a positive J favours parallel spins. There are 7 couplings, out to 8.8 Å, which take in those of longer bonds. Of the couplings, 3 are too small to tell from none, and taken as none. The fit misses the energies by 0.00 meV per spin, where those energies span 2.7 meV per spin. The spins are Pu 5.0 μB, by the orders' net moments. Spin–orbit coupling is left out, and the functional describes the f moments of Pu badly, so what follows may be far from the truth.", "The chief couplings in meV, each with the first atom's number of such neighbours: Pu–Pu +1.02 (4 at 4.39 Å), 0.00 (4 at 6.98 Å), 0.00 (4 at 7.61 Å), 0.00 (4 at 8.78 Å).", "All of one atom's couplings add up to: Pu +4.11 meV.", "In the model this order is stable against every small turn, so no spiral, canting or other order lies lower.", "In a classical Monte Carlo (UppASD) it orders at 6.9 K, against 16 K in mean field. In one direction its order has next to no stiffness, since its layers or chains are hardly coupled or since couplings cancel, and a lone layer or chain of such spins never quite orders. So the Monte Carlo's figure is only an estimate: the temperature at which the order spreads across the finite sample that was simulated, or across one of its layers. Whether and where the real crystal orders would depend on its anisotropy and on quantum fluctuations, which are left out. The Curie–Weiss temperature is +16 K for these classical spins.", "Magnons, by UppASD's linear spin-wave theory without anisotropy: their band is 2.5 meV wide, and the stiffness D of ħω = Dq² is 1.7 meV Å², the geometric mean of three principal values that run from 0.08 to 8.0. That is an exchange stiffness A of 0.02 pJ/m.", "The remaining notes are on the crystal's structure and ground state.", "The ground state's moments on plutonium are the spins alone, without the orbital moments that spin–orbit coupling brings. The real moments on plutonium, and their order, may be quite different, or they may vanish.", "The magnetic order is undecided, since the lowest states are too close to rank with confidence.", "An order of the f orbitals shifts atoms by up to 0.02 Å, which is averaged out in the structure that is given."]}, "run_times": {"this_property": ["r²SCAN+U single point, 12 runs (36 atoms, spin-polarised): from 66 s (16 k-points) to 4.8 min (12 k-points) on 16 vCPUs (Intel Xeon), summing to 28 min.", "r²SCAN+U single point, 2 runs (18 atoms, 3×3×3 k-mesh, spin-polarised): 2.1 to 4.0 min each on 4 vCPUs (Intel Xeon).", "UppASD, classical Heisenberg Monte Carlo temperature scan with the model's ground state and spin waves (3 spins and 24 couplings per cell, supercells of some thousands of spins): 36 s on 16 vCPUs (AMD EPYC).", "Together these used 8.0 vCPU-hours."]}}